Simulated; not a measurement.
{"formula": "CuMoO4", "space_group": "P-1", "property": "electronic permittivity and Born charges", "method": {"name": "HSE06 perturbation theory, with the ions held, on the structure from r²SCAN, in its magnetic order", "program": "dft", "known_error": "In our tests of HSE06 on 15 magnetic insulators, beside four in which it gave no value or didn't finish, the electronic permittivity was typically 6% from the measured one, and no crystal's mean error was much over 10%, except in two compounds of Eu, whose values were 20 and 51% too high."}, "notes": ["The indices and the reflectance, at normal incidence, hold well below the gap and above the vibrations, and the polarisability is by Clausius and Mossotti's relation. A single permittivity is a mean over directions, and the single index and the reflectance follow from the mean electronic permittivity. The principal indices are listed lowest first, and the birefringence is their spread.", "Tensors have x along a and y in the plane of a and b, and a Born tensor is that of the atom at its site's listed position, with a row for each direction of the field. An element's sites are numbered in the structure's order.", "The structure's stability wasn't tested in HSE06.", "The remaining notes are on the crystal's structure and ground state.", "A real form can lie above another if it is made at high pressure or temperature. DFT can also misrank two forms, as r²SCAN puts rutile above anatase, and hcp Co above bcc.", "r²SCAN can choose the wrong magnetic order, or give one to a crystal that really has none."], "caution": "Some of these results are doubtful; see the notes after them.", "values": {"electronic_permittivity": 4.41, "refractive_index": 2.1, "principal_refractive_indices": [1.917, 2.14, 2.232], "birefringence": 0.315, "reflectance_below_the_gap": 0.126, "electronic_polarisability_Å3_per_formula_unit": 9.71, "electronic_permittivity_tensor": [[4.68, 0.12, 0.13], [0.12, 3.99, 0.53], [0.13, 0.53, 4.57]], "born_charges_e": [{"site": "Cu1", "mean": 2.53, "tensor": [[2.98, 0.07, 0.17], [0.36, 2.29, 0.2], [0.28, 0.42, 2.32]]}, {"site": "Cu2", "mean": 2.67, "tensor": [[2.94, 0.48, -0.16], [0.15, 2.21, 0.31], [0.46, 0.12, 2.85]]}, {"site": "Cu3", "mean": 2.31, "tensor": [[2.58, -0.28, 0.11], [0.17, 2.03, 0.21], [0.06, 0.15, 2.33]]}, {"site": "Mo1", "mean": 5.46, "tensor": [[5.21, 1.03, -0.31], [0.41, 4.94, 1.09], [-0.38, 0.75, 6.22]]}, {"site": "Mo2", "mean": 5.44, "tensor": [[5.36, -0.46, 0.41], [-0.66, 5.28, 0.69], [0.03, 0.83, 5.67]]}, {"site": "Mo3", "mean": 5.58, "tensor": [[5.76, 0.23, 1.2], [0.41, 4.98, 0.73], [0.57, 0.88, 6.01]]}, {"site": "O1", "mean": -2.17, "tensor": [[-1.8, -0.03, 0.22], [0.33, -1.74, -1.46], [0.4, -1.59, -2.99]]}, {"site": "O2", "mean": -1.36, "tensor": [[-0.6, 0.02, -0.07], [0.01, -2.37, 0.89], [-0.09, 0.81, -1.11]]}, {"site": "O3", "mean": -2.37, "tensor": [[-2.37, -0.91, -1.05], [-0.79, -2.01, -1.08], [-1.3, -1.28, -2.75]]}, {"site": "O4", "mean": -2.02, "tensor": [[-3.32, -0.56, 1.24], [-0.23, -1.26, 0.39], [1.12, 0.58, -1.48]]}, {"site": "O5", "mean": -2.02, "tensor": [[-3.74, -0.31, 1.05], [-0.22, -1.1, 0.2], [0.88, 0.12, -1.21]]}, {"site": "O6", "mean": -1.46, "tensor": [[-0.61, -0.2, 0.14], [-0.06, -2.33, 1.0], [0.05, 1.15, -1.42]]}, {"site": "O7", "mean": -2.06, "tensor": [[-2.2, 0.42, -0.27], [0.28, -2.03, -0.21], [-0.02, -0.29, -1.94]]}, {"site": "O8", "mean": -2.53, "tensor": [[-2.07, -0.74, -1.63], [-0.76, -1.85, -1.8], [-1.17, -1.73, -3.68]]}, {"site": "O9", "mean": -2.21, "tensor": [[-2.2, -0.33, -1.07], [-0.73, -1.38, -1.19], [-1.42, -1.02, -3.04]]}, {"site": "O10", "mean": -2.27, "tensor": [[-1.9, 0.21, 0.05], [0.26, -1.6, -1.26], [0.3, -1.1, -3.32]]}, {"site": "O11", "mean": -1.45, "tensor": [[-0.54, 0.09, -0.19], [0, -2.33, 1.06], [-0.04, 1.02, -1.48]]}, {"site": "O12", "mean": -2.07, "tensor": [[-3.49, 1.26, 0.15], [1.08, -1.74, 0.24], [0.26, 0.18, -0.98]]}]}, "structure": {"cell": {"a": 6.279, "b": 8.024, "c": 9.734, "alpha": 103.87, "beta": 103.17, "gamma": 94.8}, "sites": [["Cu", "2i", 0.0722, 0.4723, 0.1669], ["Cu", "2i", 0.2171, 0.2353, 0.9349], ["Cu", "2i", 0.4049, 0.8044, 0.4949], ["Mo", "2i", 0.0833, 0.1211, 0.3893], ["Mo", "2i", 0.2859, 0.8773, 0.1493], ["Mo", "2i", 0.4334, 0.4603, 0.7249], ["O", "2i", 0.0044, 0.074, 0.7727], ["O", "2i", 0.0436, 0.2835, 0.3065], ["O", "2i", 0.0611, 0.7042, 0.0219], ["O", "2i", 0.1386, 0.8917, 0.5251], ["O", "2i", 0.1979, 0.4545, 0.7957], ["O", "2i", 0.2933, 0.024, 0.0496], ["O", "2i", 0.2912, 0.657, 0.3018], ["O", "2i", 0.3191, 0.2438, 0.5582], ["O", "2i", 0.3459, 0.412, 0.1147], ["O", "2i", 0.3748, 0.0314, 0.344], ["O", "2i", 0.3955, 0.6025, 0.6195], ["O", "2i", 0.4731, 0.2225, 0.8601]], "relaxed_in": "r²SCAN", "starting_structure": "a measured one from the Crystallography Open Database"}, "ground_state": {"method": "r²SCAN", "program": "dft", "energy_above_hull_meV_per_atom": 16, "magnetic_order": "antiferromagnetic", "kind_of_order_is_decided_in_this_method": false}, "notes_on_the_results": {"notes": ["Where the gap without exact exchange is narrow or closed, as it is here, HSE06's electronic permittivity can be far off.", "The remaining notes are on the crystal's structure and ground state.", "The crystal lies 16 meV per atom above another structure of this formula, a measured one (COD 1535336) in space group P-1 too but with its atoms arranged differently.", "The magnetic order is undecided, since the lowest states are too close to rank with confidence.", "The gap depends on the order: in r²SCAN and on the same k-points, another state, with a net moment of 0.3 μB per formula unit, has a gap that is 0.06 eV narrower.", "Without a U, the gap in r²SCAN of a compound with moments on an open d shell can be several times too narrow."]}, "run_times": {"this_property": ["HSE06 single point (36 atoms, 20 k-points, spin-polarised): 2.9 min on 16 vCPUs (AMD EPYC).", "HSE06 DFPT permittivity and Born charges with their ground state (36 atoms, 20 k-points, further k-points of its own for the field's response, spin-polarised): 23 min on 32 vCPUs (AMD EPYC).", "Together these used 13 vCPU-hours."]}}